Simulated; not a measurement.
{"formula": "C10H7NO2", "space_group": "P-1", "property": "band gap", "method": {"name": "HSE06, without phonons or spin–orbit coupling, but for the values that name the coupling", "program": "dft", "known_error": ""}, "notes": ["HSE06's band edges were sought on its k-mesh, at points where the ground state's bands lie at or near their edges, and where its own levels pointed to a narrower gap. So a place that symmetry doesn't fix is usually taken from those bands, and is only rough.", "Coordinates of k are in the reciprocal axes of the conventional cell."], "structure": {"cell": {"a": 5.388, "b": 7.044, "c": 10.239, "alpha": 85.42, "beta": 83.71, "gamma": 81.76}, "sites": [["C", "2i", 0.0163, 0.3319, 0.1427], ["C", "2i", 0.0418, 0.2706, 0.3781], ["C", "2i", 0.0813, 0.8244, 0.1912], ["C", "2i", 0.1342, 0.1642, 0.6119], ["C", "2i", 0.1499, 0.2551, 0.2471], ["C", "2i", 0.1775, 0.0788, 0.8145], ["C", "2i", 0.1928, 0.1833, 0.48], ["C", "2i", 0.2043, 0.632, 0.5994], ["C", "2i", 0.2268, 0.5719, 0.8334], ["C", "2i", 0.3348, 0.553, 0.7044], ["H", "2i", 0.1003, 0.3153, 0.0426], ["H", "2i", 0.2562, 0.0159, 0.9035], ["H", "2i", 0.2916, 0.619, 0.4997], ["H", "2i", 0.3389, 0.179, 0.2297], ["H", "2i", 0.3345, 0.5136, 0.9143], ["H", "2i", 0.3821, 0.1187, 0.4471], ["H", "2i", 0.5232, 0.4762, 0.6873], ["O", "2i", 0.0961, 0.7712, 0.3241], ["O", "2i", 0.2572, 0.791, 0.1091], ["N", "2i", 0.2985, 0.0736, 0.6979]], "relaxed_in": "r²SCAN+rVV10", "starting_structure": "a measured one from the Crystallography Open Database"}, "values": {"band_gap_eV": 2.37, "gap_type": "indirect", "valence_top_at": "zone-boundary point k = (0.5, 0, 0)", "conduction_bottom_at": "zone-boundary point k = (0, 0.5, 0)", "least_direct_gap_eV": 2.57, "least_direct_gap_at": "near k = (−0.1, 0.17, 0.01)", "band_gap_with_spin_orbit_eV": 2.37}, "ground_state": {"method": "r²SCAN+rVV10", "program": "dft", "energy_above_hull_meV_per_atom": 269, "band_gap_eV": 1.79, "magnetic_order": "none"}, "notes_on_the_results": {"notes": ["Spin–orbit coupling doesn't change the gap in r²SCAN on this structure, and so is taken not to change HSE06's.", "The remaining notes are on the crystal's structure and ground state.", "Its volume ends 7% smaller than in the measured structure from which it began. The calculation leaves out thermal and zero-point expansion."]}, "run_times": {"this_property": ["HSE06 single point with band energies (40 atoms, 30 k-points, bands at 7 k-points): 39 s on 16 vCPUs (Intel Xeon).", "r²SCAN single point, 2 runs (40 atoms): 9 s (30 k-points) and 14 s (112 k-points) on 16 vCPUs (Intel Xeon).", "r²SCAN single point with band energies, 3 runs (40 atoms, 30 k-points): from 7 s (bands at 30 k-points) to 14 s (bands at 59 k-points) on 16 vCPUs, summing to 34 s.", "r²SCAN+SOC single point with band energies (40 atoms, 30 k-points, with a search for the band edges over many further k-points): 30 s on 16 vCPUs (Intel Xeon).", "Together these used 34 vCPU-minutes.", "Of these, the runs added for a study of the band edges with spin–orbit coupling (methods run: r²SCAN, r²SCAN+SOC) used 23 vCPU-minutes.", "A calculation may also rest on runs that weren't added for it."]}}